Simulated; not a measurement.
{"formula": "Ta2VF12", "space_group": "P-1", "property": "infrared spectrum", "method": {"name": "r²SCAN+U+rVV10 (U = 1 eV on V), from the harmonic vibrations at Γ and the Born charges, with those charges from Berry phases, and with the electronic permittivity in HSE06", "program": "dft", "known_error": "In our tests of r²SCAN on 200 measured infrared and Raman lines of 41 crystals, half of the frequencies were within 1.6% and nine in ten within 7%, soft ones worst, but no intensity was compared with a measurement; none of those tests was on a magnet."}, "notes": ["In our tests HSE06's electronic permittivity was 5% below the measured one in MnO, and 7 to 25% below PBEsol+U's in four oxides.", "By symmetry, the optical modes are 21Ag, seen in Raman spectra alone; and 21Au, seen in infrared spectra alone.", "Only a few kinds of bond are examined in naming a mode's motion, so it may also stretch others.", "The lines are at their harmonic, transverse frequencies. Stability away from Γ wasn't calculated. Intensities are areas, averaged over directions and for a mole of the formula as it's written. A relative one has the largest as 100, and is null where symmetry forbids the line. Only the main shares of the kinetic energy are given.", "The values leave out spin–orbit coupling.", "The remaining notes are on the crystal's structure and ground state.", "In our tests on five chlorides and bromides, the gap in r²SCAN with a U was up to 1.5 eV too narrow. We have tested no fluoride, whose gap may be several eV too narrow.", "With spin–orbit coupling a gap in r²SCAN+U+rVV10 is usually too narrow, so it needn't be nearer the real one than the gap without.", "r²SCAN+U+rVV10 can choose the wrong magnetic order, or give one to a crystal that really has none."], "caution": "The crystal's structure or ground state is in some doubt; see the notes after the results.", "values": {"infrared_active_lines": 21, "strongest_line_cm-1": 561, "its_intensity_km_per_mol": 950, "total_intensity_km_per_mol": 4172, "highest_polar_longitudinal_frequency_cm-1": 739, "lines": [{"frequency_cm-1": 67, "symmetry": "Ag", "relative_intensity": null, "raman_active": true, "kinetic_energy": "Ta 54%, F 46%"}, {"frequency_cm-1": 71, "symmetry": "Ag", "relative_intensity": null, "raman_active": true, "kinetic_energy": "Ta 58%, F 42%"}, {"frequency_cm-1": 78, "symmetry": "Ag", "relative_intensity": null, "raman_active": true, "kinetic_energy": "Ta 61%, F 39%"}, {"frequency_cm-1": 89, "symmetry": "Au", "relative_intensity": 0, "raman_active": false, "kinetic_energy": "F 89%"}, {"frequency_cm-1": 95, "symmetry": "Au", "relative_intensity": 0, "raman_active": false, "kinetic_energy": "F 96%"}, {"frequency_cm-1": 102, "symmetry": "Au", "relative_intensity": 0, "raman_active": false, "kinetic_energy": "F 95%"}, {"frequency_cm-1": 113, "symmetry": "Ag", "relative_intensity": null, "raman_active": true, "kinetic_energy": "F 90%"}, {"frequency_cm-1": 124, "symmetry": "Ag", "relative_intensity": null, "raman_active": true, "kinetic_energy": "F 91%"}, {"frequency_cm-1": 145, "symmetry": "Ag", "relative_intensity": null, "raman_active": true, "kinetic_energy": "F 95%"}, {"frequency_cm-1": 147, "symmetry": "Au", "relative_intensity": 3, "raman_active": false, "kinetic_energy": "F 96%"}, {"frequency_cm-1": 163, "symmetry": "Ag", "relative_intensity": null, "raman_active": true, "kinetic_energy": "F 94%"}, {"frequency_cm-1": 166, "symmetry": "Au", "relative_intensity": 2, "raman_active": false, "kinetic_energy": "F 96%"}, {"frequency_cm-1": 175, "symmetry": "Ag", "relative_intensity": null, "raman_active": true, "kinetic_energy": "F 96%"}, {"frequency_cm-1": 178, "symmetry": "Au", "relative_intensity": 15, "raman_active": false, "kinetic_energy": "F 70%, Ta 16%"}, {"frequency_cm-1": 188, "symmetry": "Au", "relative_intensity": 6, "raman_active": false, "kinetic_energy": "F 78%"}, {"frequency_cm-1": 198, "symmetry": "Ag", "relative_intensity": null, "raman_active": true, "kinetic_energy": "F 87%"}, {"frequency_cm-1": 201, "symmetry": "Au", "relative_intensity": 18, "raman_active": false, "kinetic_energy": "F 76%"}, {"frequency_cm-1": 204, "symmetry": "Au", "relative_intensity": 18, "raman_active": false, "kinetic_energy": "F 67%, Ta 25%"}, {"frequency_cm-1": 221, "symmetry": "Ag", "relative_intensity": null, "raman_active": true, "kinetic_energy": "F 90%"}, {"frequency_cm-1": 236, "symmetry": "Au", "relative_intensity": 4, "raman_active": false, "kinetic_energy": "F 55%, V 35%"}, {"frequency_cm-1": 241, "symmetry": "Ag", "relative_intensity": null, "raman_active": true, "kinetic_energy": "F 88%"}, {"frequency_cm-1": 253, "symmetry": "Ag", "relative_intensity": null, "raman_active": true, "kinetic_energy": "F 87%"}, {"frequency_cm-1": 258, "symmetry": "Au", "relative_intensity": 0, "raman_active": false, "kinetic_energy": "F 77%, V 20%"}, {"frequency_cm-1": 284, "symmetry": "Au", "relative_intensity": 2, "raman_active": false, "kinetic_energy": "F 87%"}, {"frequency_cm-1": 295, "symmetry": "Ag", "relative_intensity": null, "raman_active": true, "kinetic_energy": "F 100%"}, {"frequency_cm-1": 310, "symmetry": "Ag", "relative_intensity": null, "raman_active": true, "kinetic_energy": "F 99%"}, {"frequency_cm-1": 320, "symmetry": "Ag", "relative_intensity": null, "raman_active": true, "kinetic_energy": "F 96%"}, {"frequency_cm-1": 334, "symmetry": "Au", "relative_intensity": 5, "raman_active": false, "kinetic_energy": "V 55%, F 41%"}, {"frequency_cm-1": 341, "symmetry": "Au", "relative_intensity": 12, "raman_active": false, "kinetic_energy": "F 54%, V 42%"}, {"frequency_cm-1": 354, "symmetry": "Au", "relative_intensity": 6, "raman_active": false, "kinetic_energy": "F 62%, V 36%"}, {"frequency_cm-1": 504, "symmetry": "Au", "relative_intensity": 72, "raman_active": false, "kinetic_energy": "F 93%", "motion": "stretches Ta–F"}, {"frequency_cm-1": 507, "symmetry": "Ag", "relative_intensity": null, "raman_active": true, "kinetic_energy": "F 96%", "motion": "stretches Ta–F"}, {"frequency_cm-1": 520, "symmetry": "Au", "relative_intensity": 78, "raman_active": false, "kinetic_energy": "F 93%", "motion": "stretches Ta–F"}, {"frequency_cm-1": 523, "symmetry": "Ag", "relative_intensity": null, "raman_active": true, "kinetic_energy": "F 96%", "motion": "stretches Ta–F"}, {"frequency_cm-1": 561, "symmetry": "Au", "relative_intensity": 100, "raman_active": false, "kinetic_energy": "F 88%", "motion": "stretches Ta–F"}, {"frequency_cm-1": 614, "symmetry": "Ag", "relative_intensity": null, "raman_active": true, "kinetic_energy": "F 91%", "motion": "stretches Ta–F"}, {"frequency_cm-1": 659, "symmetry": "Ag", "relative_intensity": null, "raman_active": true, "kinetic_energy": "F 91%", "motion": "stretches Ta–F"}, {"frequency_cm-1": 663, "symmetry": "Au", "relative_intensity": 40, "raman_active": false, "kinetic_energy": "F 91%", "motion": "stretches Ta–F"}, {"frequency_cm-1": 674, "symmetry": "Au", "relative_intensity": 44, "raman_active": false, "kinetic_energy": "F 91%", "motion": "stretches Ta–F"}, {"frequency_cm-1": 678, "symmetry": "Ag", "relative_intensity": null, "raman_active": true, "kinetic_energy": "F 91%", "motion": "stretches Ta–F"}, {"frequency_cm-1": 721, "symmetry": "Au", "relative_intensity": 12, "raman_active": false, "kinetic_energy": "F 98%", "motion": "stretches Ta–F"}, {"frequency_cm-1": 730, "symmetry": "Ag", "relative_intensity": null, "raman_active": true, "kinetic_energy": "F 95%", "motion": "stretches Ta–F"}]}, "structure": {"cell": {"a": 4.986, "b": 5.422, "c": 8.702, "alpha": 74.42, "beta": 90.01, "gamma": 63.45}, "sites": [["Ta", "2i", 0.2603, 0.517, 0.7269], ["V", "1a", 0, 0, 0], ["F", "2i", 0.0293, 0.2628, 0.4528], ["F", "2i", 0.0066, 0.7367, 0.8653], ["F", "2i", 0.0675, 0.2681, 0.8019], ["F", "2i", 0.4597, 0.7391, 0.0691], ["F", "2i", 0.4499, 0.7475, 0.7087], ["F", "2i", 0.5358, 0.2652, 0.6283]], "relaxed_in": "r²SCAN+U+rVV10 (U = 1 eV on V)", "starting_structure": "a guess, made by putting other elements into another crystal's structure, and relaxing or resizing it with learned potentials"}, "ground_state": {"method": "r²SCAN+U+rVV10", "program": "dft", "energy_above_hull_meV_per_atom": 0, "magnetic_order": "ferromagnetic", "kind_of_order_is_decided_in_this_method": false}, "notes_on_the_results": {"notes": ["The Born charges, as means over directions and each element's atoms, are 5.28 for Ta, 2.13 for V and −1.06 for F. A line's dipole needn't follow from the mean Born charges, since their principal values run from −2.26 to −0.51 for F.", "The remaining notes are on the crystal's structure and ground state.", "The crystal's relaxation moved far from the starting structure.", "The magnetic order is undecided, since the lowest states are too close to rank with confidence.", "The gap depends on the order: in r²SCAN+U+rVV10 and on the same k-points, another state, with opposed spins and no net moment, has a gap that is 0.06 eV wider."]}, "run_times": {"this_property": ["r²SCAN+U+rVV10 finite-difference Γ-point phonons with their ground state (15 atoms, 80 k-points, spin-polarised): 4.4 min on 16 vCPUs (AMD EPYC).", "r²SCAN+U+rVV10 single point with Berry-phase polarisation, 46 runs (15 atoms, 144 k-points, spin-polarised): 13 to 44 s each on 16 vCPUs, summing to 15 min.", "HSE06 single point (15 atoms, 24 k-points, spin-polarised): 16 s on 16 vCPUs (AMD EPYC).", "HSE06 DFPT permittivity and Born charges with their ground state (15 atoms, 24 k-points, further k-points of its own for the field's response, spin-polarised): 5.5 min on 16 vCPUs (AMD EPYC).", "Together these used 6.7 vCPU-hours."]}}